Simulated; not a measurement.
{"formula": "Sc4HfAg3", "space_group": "P4/mmm", "property": "Bader charges", "method": {"name": "r²SCAN, with Bader's analysis of the density", "program": "our DFT code", "known_error": "In our tests on over 100 crystals, our DFT code's and VASP's mean charges of an element differed by 0.01 e in the median, and by about 0.3 e at most, in perchlorates, where our DFT code's match a calculation with all the electrons."}, "notes": ["Sites are numbered by element in the order of the structure's list, and are given only where an element's atoms differ by 0.05 e or more.", "A Bader charge is not an oxidation state: in a salt it's usually smaller, and in an alloy it also counts how the atoms share the space.", "Our own script averages the atoms' charges, and gives any maximum of the density on a bond between two like atoms of a non-metal or metalloid to those atoms.", "Electrons between the atoms, as in an electride, count as an atom's unless the density has a maximum there.", "The values leave out spin–orbit coupling."], "values": {"mean_charges_e": {"Sc": 1.42, "Hf": -1.16, "Ag": -1.5}, "charges_of_unlike_sites_e": {"Sc1": 1.3, "Sc2": 1.53, "Ag1": -1.55, "Ag2": -1.48}, "mean_basin_volumes_Å3": {"Sc": 12.7, "Hf": 32.8, "Ag": 27.4}}, "structure": {"cell": {"a": 3.295, "c": 15.287}, "sites": [["Sc", "2g", 0, 0, 0.1416], ["Sc", "2g", 0, 0, 0.3819], ["Hf", "1c", 0.5, 0.5, 0], ["Ag", "1d", 0.5, 0.5, 0.5], ["Ag", "2h", 0.5, 0.5, 0.2635]], "relaxed_in": "r²SCAN", "starting_structure": "a calculated one from the Alexandria database"}, "ground_state": {"method": "r²SCAN", "program": "our DFT code", "energy_above_hull_meV_per_atom": 36, "magnetic_order": "none"}, "run_times": {"this_property": ["Our DFT code, r²SCAN single point with Bader charges (8 atoms, 512 k-points): 20 s on 4 vCPUs (AMD EPYC)."]}}